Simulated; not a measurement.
{"subject": "Diffusion of O as an interstitial, or on a site beside an interstitial N atom, along the Σ5 (001) twist boundary of TiN (rock salt)", "series": ["Interstitials diffusing along the Σ5 (001) twist boundary of TiN (rock salt), in which the moving element changes", "Diffusion of O as an interstitial, or on a site beside an interstitial N atom, along grain boundaries of TiN (rock salt), in which the boundary changes"], "method": "Plane-wave PAW r²SCAN, at a cutoff of 540 eV, with no spin–orbit coupling, zero-point energy, tunnelling or entropy. The periodic cell has 232 sites and one defect, 9.5 Å from its images. Its size is fixed, as are the atoms at its second boundary, 13.0 Å away. The perfect crystal's cell has 128 sites, and meshes that are about as dense. A learned potential proposed the defect's forms and the hops between them, some of several atoms at once, within about 4.5 Å of the boundary. An optimiser of ours then relaxed on r²SCAN's forces the forms that might be lowest, and the forms and saddles of the lowest routes, aiming at 0.03 eV/Å, on 4 k-points and with a Gaussian smearing of 0.25 eV. Those runs had no spin. It passed by those of the host's hops that the potential, corrected by the case's DFT results, put about 0.3 eV or more under their route's top. Hops in which atoms pass from site to site in a ring round the cell were left out. Each relaxed hop was traced from end to end, in steps that move no atom by more than about 1 Å, so a short one may have no points but its ends and its top. No frequencies were calculated. Each energy is a single point on 26 k-points, with a search for lower electronic states, extrapolated from a smearing of 0.15 eV. There the program solves a few k-points and interpolates to the rest, and the search's trials take a coarser mesh. The other methods are such single points on r²SCAN's deciding structures, on 26 k-points, scaled to their own volume of TiN: PBEsol (510 eV, lengths × 0.9931) and RPBE (510 eV, lengths × 1.01). Lengths, charges and moments are r²SCAN's. A route is a chain of hops that carries O on without end, at least partly along the named direction, and its migration barrier is its highest point over that defect's lowest form. A guest and its vacancy or extra atom travel together, within about half the cell's width, so routes on which they part are left out. Of the host's atoms only N was sent from site to site, so forms and routes with antisites weren't sought, though any that turned up count. They could raise or lower the barrier. Each migration barrier counts from the lowest state in its own cell, so where the boundary binds the mover it can have a higher one than the crystal and still carry more.", "known_errors": "In random cases without a gap, a second search, twice as hard and on another potential, changed the easiest direction's value by 0.03 eV on average (2% of the mean value), and by over 0.1 eV in 4 of 32, and the other direction's by 0.02 eV on average (1% of the mean value), and by over 0.1 eV in 3 of 32. In tests, mostly of metals' grain boundaries, a new search in a cell of about twice the area changed the easiest direction's value by 0.15 eV on average (8% of the mean value), and by over 0.1 eV in 7 of 12, and the other direction's by 0.13 eV on average (6% of the mean value), and by over 0.1 eV in 3 of 11. One ordered boundary or interface at 0 K isn't a real one, which is more disordered and has many routes.", "lab_check": "Too few measurements could be compared to pass or fail our migration barriers in conducting compounds. The mean error of r²SCAN was 1.56 eV for 3 loosely measured activation energies of guests in films of TiN (205% of their size, with all of ours too high). Such measurements disagree widely, and a film may have open gaps between its grains.", "clean_boundary": {"method": "r²SCAN", "crystal": "rock salt", "sigma": 5, "disorientation_deg": 36.87, "energy_J_m2": 2.335, "excess_volume_A": 0.51, "roomiest_hole_radius_A": 2.26, "roomiest_hole_radius_in_the_bulk_A": 1.83, "repeat_in_coincidence_cells": 1, "found_by": "A search of 3,110 trials on interatomic potentials, ranked by the learned PET-MAD, varied the grains' slide, the boundary's number of atoms and its repeat, at the crystal's composition. r²SCAN relaxed the lowest candidates, and this is the lowest of those that ended soundly, or the simplest that ties with it.", "parted_faces": "That work of separation is to the faces that its cut leaves. "}, "in_the_perfect_crystal": [{"defect": "O as an interstitial, or on a site beside an interstitial N atom", "searched": {"PET-MAD": {"starts": 62, "forms": 8, "paths": 339}, "r²SCAN": {"forms": 6, "paths": 11, "further_tops_looked_at": 10}}, "forms": [{"form": "A", "O": {"neighbours_A": {"Ti": [1.89, 1.89, 1.89, 1.89], "N": [2.14, 2.14, 2.14, 2.14]}, "next_atom_beyond_those_A": 3.5, "Voronoi_volume_A3": 6.9, "from_the_nearest_N_site_A": 1.83, "Bader_charge_e": -1.13}, "over_the_lowest_form_eV": {"r²SCAN": 0.0}}, {"form": "B", "O": {"neighbours_A": {"Ti": [1.98, 1.98, 1.98], "N": [2.18]}, "next_atom_beyond_those_A": 2.53, "Voronoi_volume_A3": 9.9, "from_the_nearest_N_site_A": 0.5, "Bader_charge_e": -1.33}, "N_atom_farthest_off_a_site": {"neighbours_A": {"Ti": [1.87, 1.87, 1.87, 1.91], "N": [2.18, 2.18, 2.18], "O": [2.18]}, "next_atom_beyond_those_A": 3.41, "Voronoi_volume_A3": 7.1, "from_the_nearest_N_site_A": 1.68}, "O_to_that_A": 2.18, "host_atoms_well_off_their_sites": 1, "over_the_lowest_form_eV": {"r²SCAN": 0.58}}], "main_hops": [{"hop": 1, "between_forms": ["A", "B"], "atoms_that_move_A": [["N", 1.37], ["O", 1.33]], "O_at_the_top": {"neighbours_A": {"Ti": [1.89, 1.89, 1.89, 2.34], "N": [2.2, 2.33, 2.33, 2.33]}, "next_atom_beyond_those_A": 3.02, "Voronoi_volume_A3": 8.7, "Bader_charge_e": -1.22}, "top_over_its_two_ends_eV": {"r²SCAN": [1.3, 0.73]}, "top_over_the_lowest_form_eV": {"r²SCAN": 1.3}}, {"hop": 2, "between_forms": ["B", "one that isn't listed"], "atoms_that_move_A": [["N", 1.59]], "N_at_the_top": {"neighbours_A": {"Ti": [1.87, 1.87, 1.87, 2.33], "O": [2.2], "N": [2.38, 2.38, 2.38]}, "next_atom_beyond_those_A": 3.0, "Voronoi_volume_A3": 8.7, "Bader_charge_e": -1.39}, "top_over_the_lowest_form_eV": {"r²SCAN": 1.3}}], "lowest_route_in_any_direction": {"hops_in_a_repeat": 4, "repeat_A": 3.0, "highest_hop": 2, "migration_barrier_eV": {"r²SCAN": 1.3, "RPBE": 1.1}}}], "at_the_boundary": [{"defect": "O as an interstitial, or on a site beside an interstitial N atom", "searched": {"PET-MAD": {"starts": 171, "forms": 68, "paths": 1465}, "r²SCAN": {"forms": 18, "paths": 7, "further_tops_looked_at": 27}}, "forms": [{"form": "A", "O": {"height_A": 0.41, "neighbours_A": {"Ti": [1.87]}, "next_atom_beyond_those_A": 2.35, "Voronoi_volume_A3": 11.3, "from_the_nearest_N_site_A": 2.48, "Bader_charge_e": -1.3}, "over_the_lowest_form_eV": {"r²SCAN": 0.0}}, {"form": "B", "O": {"height_A": 0.17, "neighbours_A": {"Ti": [1.87]}, "next_atom_beyond_those_A": 2.35, "Voronoi_volume_A3": 11.3, "from_the_nearest_N_site_A": 2.43, "Bader_charge_e": -1.3}, "over_the_lowest_form_eV": {"r²SCAN": 0.13}}, {"form": "C", "O": {"height_A": 0.28, "neighbours_A": {"Ti": [1.92, 1.98, 2.1, 2.16]}, "next_atom_beyond_those_A": 2.64, "Voronoi_volume_A3": 11.5, "from_the_nearest_N_site_A": 0.24, "Bader_charge_e": -1.36}, "N_atom_farthest_off_a_site": {"height_A": 0.34, "neighbours_A": {"Ti": [1.93, 2.18, 2.22, 2.22, 2.26]}, "next_atom_beyond_those_A": 2.59, "Voronoi_volume_A3": 10.7, "from_the_nearest_N_site_A": 2.42}, "O_to_that_A": 2.82, "host_atoms_well_off_their_sites": 1, "over_the_lowest_form_eV": {"r²SCAN": 0.54}}, {"form": "D", "O": {"height_A": 0.05, "neighbours_A": {"Ti": [1.92, 1.98, 2.11, 2.16]}, "next_atom_beyond_those_A": 2.64, "Voronoi_volume_A3": 11.5, "from_the_nearest_N_site_A": 0.55, "Bader_charge_e": -1.36}, "N_atom_farthest_off_a_site": {"height_A": 0.11, "neighbours_A": {"Ti": [1.93, 2.17, 2.22, 2.22, 2.27]}, "next_atom_beyond_those_A": 2.59, "Voronoi_volume_A3": 10.7, "from_the_nearest_N_site_A": 2.36}, "O_to_that_A": 2.82, "host_atoms_well_off_their_sites": 1, "over_the_lowest_form_eV": {"r²SCAN": 0.65}}, {"form": "E", "O": {"height_A": 0.26, "neighbours_A": {"Ti": [2.01, 2.11, 2.12, 2.16]}, "next_atom_beyond_those_A": 2.53, "Voronoi_volume_A3": 11.9, "from_the_nearest_N_site_A": 0.2, "Bader_charge_e": -1.37}, "N_atom_farthest_off_a_site": {"height_A": 0.35, "neighbours_A": {"Ti": [1.9, 2.18, 2.25, 2.27, 2.31]}, "next_atom_beyond_those_A": 2.58, "Voronoi_volume_A3": 10.8, "from_the_nearest_N_site_A": 2.43}, "O_to_that_A": 2.82, "host_atoms_well_off_their_sites": 2, "over_the_lowest_form_eV": {"r²SCAN": 2.06}}], "main_hops": [{"hop": 1, "between_forms": ["A", "D"], "atoms_that_move_A": [["N", 2.28], ["O", 2.26]], "O_at_the_top": {"height_A": 0.05, "neighbours_A": {"Ti": [1.85, 1.94, 2.18]}, "next_atom_beyond_those_A": 2.52, "Voronoi_volume_A3": 11.9, "Bader_charge_e": -1.28}, "top_over_its_two_ends_eV": {"r²SCAN": [1.69, 1.04]}, "top_over_the_lowest_form_eV": {"r²SCAN": 1.69}}, {"hop": 2, "between_forms": ["E", "C"], "atoms_that_move_A": [["N", 2.67], ["N", 2.58]], "N_at_the_top": {"height_A": 0.24, "neighbours_A": {"Ti": [1.97, 1.99, 2.04]}, "next_atom_beyond_those_A": 2.57, "Voronoi_volume_A3": 11.3, "Bader_charge_e": -1.6}, "top_over_its_two_ends_eV": {"r²SCAN": [1.26, 2.79]}, "top_over_the_lowest_form_eV": {"r²SCAN": 3.32}}], "lowest_route_along_[310]": {"hops_in_a_repeat": 12, "repeat_A": {"[310]": 6.69, "[-130]": 0.0}, "highest_hop": 2, "migration_barrier_eV": {"r²SCAN": 3.32, "PBEsol": 3.08, "RPBE": 2.9}}, "lowest_route_along_[-130]": {"hops_in_a_repeat": 12, "repeat_A": {"[310]": 0.0, "[-130]": 6.69}, "highest_hop": 2, "migration_barrier_eV": {"r²SCAN": 3.32, "PBEsol": 3.08, "RPBE": 2.9}}}], "result": {"in the perfect crystal": {"migration_barrier_eV": {"r²SCAN": 1.3, "RPBE": 1.1}}, "along [310]": {"migration_barrier_eV": {"r²SCAN": 3.32, "PBEsol": 3.08, "RPBE": 2.9}}, "along [-130]": {"migration_barrier_eV": {"r²SCAN": 3.32, "PBEsol": 3.08, "RPBE": 2.9}}, "segregation_energy_eV_negative_if_bound": {"r²SCAN": -6.13, "PBEsol": -6.0, "RPBE": -5.58}, "easiest_top_over_the_lowest_state_in_the_perfect_crystal_eV": {"r²SCAN": -2.81, "PBEsol": -2.92, "RPBE": -2.68}, "easiest_direction_less_the_perfect_crystal_eV": {"r²SCAN": 2.02, "RPBE": 1.8}, "with_the_segregation_energy_counted": {"about": "That difference plus the segregation energy is the change in the activation energy of the flux that this defect carries, while it's dilute and in equilibrium with the perfect crystal. A strongly bound one soon fills its sites, and then gains less. Another defect may carry more.", "easiest_direction_less_the_perfect_crystal_eV": {"r²SCAN": -4.11, "RPBE": -3.78}}, "log10_rates": {"about": "The common logarithm of (kT/h) exp(−E/kT), per second, with that migration barrier as E. The prefactor is assumed, and entropies and correlation are left out, so it may be off by a few powers of ten. It's for a defect that is already there.", "at_100_C": {"easiest direction": {"r²SCAN": -31.9, "PBEsol": -28.7, "RPBE": -26.3, "spread": 5.6}, "perfect crystal": {"r²SCAN": -4.7, "RPBE": -2.0}}, "at_400_C": {"easiest direction": {"r²SCAN": -11.7, "PBEsol": -9.9, "RPBE": -8.6, "spread": 3.1}, "perfect crystal": {"r²SCAN": 3.4, "RPBE": 4.9}}}}, "structures": {"of": "O as an interstitial, or on a site beside an interstitial N atom, at the boundary, relaxed in r²SCAN", "cell_A": [[6.6917, 6.6917, 0.0], [-6.6917, 6.6917, 0.0], [0.0, 0.0, 25.5647]], "boundary_at_z_A": 12.78, "symbols": "Ti Ti Ti Ti Ti Ti Ti Ti N N N N N N N N Ti Ti Ti Ti Ti Ti Ti Ti Ti Ti Ti Ti Ti Ti Ti Ti Ti Ti Ti Ti Ti Ti Ti Ti Ti Ti Ti Ti Ti Ti Ti Ti Ti Ti Ti Ti Ti Ti Ti Ti Ti Ti Ti Ti Ti Ti Ti Ti Ti Ti Ti Ti Ti Ti Ti Ti Ti Ti Ti Ti Ti Ti Ti Ti Ti Ti Ti Ti Ti Ti Ti Ti Ti Ti Ti Ti Ti Ti Ti Ti Ti Ti Ti Ti Ti Ti Ti Ti Ti Ti Ti Ti Ti Ti Ti Ti Ti Ti Ti Ti Ti Ti Ti Ti Ti Ti Ti Ti N N N N N N N N N N N N N N N N N N N N N N N N N N N N N N N N N N N N N N N N N N N N N N N N N N N N N N N N N N N N N N N N N N N N N N N N N N N N N N N N N N N N N N N N N N N N N N N N N N N N N N N N N N N N O", "lowest_form_A": [[2.42, 1.08, 25.5], [5.61, 2.42, 25.5], [1.08, 4.27, 25.5], [4.27, 5.61, 25.5], [2.42, 7.77, 25.5], [5.61, 9.11, 25.5], [1.08, 10.96, 25.5], [4.27, 12.3, 25.5], [5.81, 4.45, 25.47], [4.45, 0.88, 25.47], [2.24, 5.81, 25.47], [0.88, 2.24, 25.47], [5.81, 11.14, 25.47], [4.45, 7.57, 25.47], [2.24, 12.5, 25.47], [0.88, 8.94, 25.47], [6.02, 4.71, 2.02], [1.98, 6.02, 2.02], [4.71, 0.67, 2.02], [0.67, 1.98, 2.02], [3.34, 3.35, 2.14], [1.33, 4.03, 4.13], [5.37, 2.66, 4.13], [4.03, 5.36, 4.13], [2.66, 1.33, 4.13], [0.0, 0.0, 4.19], [4.68, 0.66, 6.27], [2.01, 6.03, 6.27], [3.35, 3.35, 6.24], [6.03, 4.68, 6.27], [0.66, 2.01, 6.27], [0.0, 0.0, 8.33], [5.36, 2.66, 8.39], [1.33, 4.03, 8.39], [2.67, 1.33, 8.39], [4.03, 5.36, 8.39], [3.35, 3.35, 10.5], [0.67, 1.97, 10.49], [4.72, 0.67, 10.5], [1.97, 6.02, 10.5], [6.02, 4.72, 10.5], [4.2, 5.53, 12.56], [1.16, 4.2, 12.56], [5.53, 2.49, 12.56], [2.49, 1.16, 12.56], [5.38, 4.08, 14.88], [4.08, 1.32, 14.88], [2.61, 5.37, 14.88], [1.32, 2.61, 14.88], [-0.0, 0.0, 14.96], [3.34, 3.35, 16.96], [2.03, 0.69, 16.95], [6.0, 2.03, 16.95], [0.69, 4.66, 16.95], [4.66, 6.0, 16.95], [1.33, 2.67, 19.07], [5.36, 4.02, 19.07], [0.0, 0.0, 19.07], [2.67, 5.36, 19.07], [4.02, 1.33, 19.07], [4.66, 6.0, 21.19], [0.7, 4.66, 21.19], [6.0, 2.03, 21.19], [2.03, 0.7, 21.19], [3.35, 3.35, 21.2], [0.0, 0.0, 23.16], [1.32, 2.62, 23.28], [2.62, 5.38, 23.28], [4.07, 1.32, 23.28], [5.38, 4.07, 23.28], [6.02, 11.4, 2.02], [1.98, 12.71, 2.02], [4.71, 7.37, 2.02], [0.67, 8.67, 2.02], [3.34, 10.04, 2.13], [1.33, 10.72, 4.12], [5.36, 9.35, 4.12], [4.03, 12.06, 4.12], [2.66, 8.02, 4.12], [0.0, 6.69, 4.19], [4.68, 7.36, 6.26], [2.01, 12.72, 6.26], [3.35, 10.04, 6.26], [6.03, 11.37, 6.26], [0.67, 8.7, 6.26], [0.0, 6.69, 8.33], [5.36, 9.35, 8.41], [1.33, 10.72, 8.41], [2.66, 8.02, 8.41], [4.03, 12.05, 8.41], [3.35, 10.04, 10.4], [0.67, 8.68, 10.52], [4.7, 7.36, 10.53], [1.99, 12.72, 10.53], [6.02, 11.39, 10.53], [4.29, 12.28, 12.6], [1.1, 10.98, 12.6], [5.6, 9.1, 12.6], [2.4, 7.79, 12.6], [5.39, 10.76, 14.85], [4.07, 7.99, 14.85], [2.62, 12.08, 14.85], [1.3, 9.31, 14.85], [0.0, 6.69, 14.96], [3.34, 10.04, 16.91], [2.02, 7.39, 16.94], [5.99, 8.72, 16.94], [0.7, 11.36, 16.94], [4.67, 12.68, 16.94], [1.34, 9.36, 19.06], [5.36, 10.71, 19.06], [0.0, 6.69, 19.07], [2.67, 12.05, 19.06], [4.02, 8.03, 19.06], [4.66, 12.69, 21.19], [0.7, 11.36, 21.19], [6.0, 8.72, 21.19], [2.03, 7.39, 21.19], [3.35, 10.04, 21.2], [0.0, 6.69, 23.16], [1.32, 9.31, 23.28], [2.62, 12.07, 23.28], [4.07, 8.01, 23.28], [5.38, 10.76, 23.28], [5.35, 2.67, 2.03], [4.02, 5.35, 2.03], [1.34, 4.02, 2.03], [2.67, 1.34, 2.03], [0.0, 0.0, 2.09], [3.35, 3.35, 4.13], [0.67, 2.01, 4.15], [4.68, 0.67, 4.15], [6.02, 4.68, 4.15], [2.01, 6.02, 4.15], [0.0, 0.0, 6.26], [1.34, 4.02, 6.26], [5.35, 2.67, 6.26], [2.67, 1.34, 6.26], [4.02, 5.35, 6.26], [6.02, 4.68, 8.38], [2.01, 6.02, 8.38], [0.67, 2.01, 8.38], [4.68, 0.67, 8.38], [3.35, 3.35, 8.36], [0.0, 0.0, 10.44], [1.34, 4.01, 10.48], [2.68, 1.33, 10.48], [5.36, 2.68, 10.48], [4.01, 5.36, 10.48], [0.82, 2.17, 12.61], [2.17, 5.87, 12.61], [4.52, 0.82, 12.61], [5.87, 4.52, 12.61], [2.03, 0.7, 14.83], [0.71, 4.66, 14.83], [4.66, 5.99, 14.83], [5.99, 2.03, 14.83], [3.35, 3.35, 14.95], [0.0, 0.0, 16.94], [5.36, 4.02, 16.96], [2.67, 5.36, 16.96], [1.33, 2.67, 16.96], [4.02, 1.33, 16.96], [3.35, 3.35, 19.08], [2.01, 0.67, 19.07], [4.68, 6.02, 19.07], [6.02, 2.01, 19.07], [0.67, 4.68, 19.07], [1.34, 2.67, 21.18], [4.02, 1.34, 21.18], [5.36, 4.02, 21.18], [2.67, 5.36, 21.18], [0.0, 0.0, 21.19], [3.35, 3.35, 23.27], [4.67, 6.0, 23.3], [6.0, 2.02, 23.3], [2.02, 0.7, 23.3], [0.7, 4.67, 23.3], [5.35, 9.36, 2.03], [4.02, 12.04, 2.03], [1.34, 10.71, 2.03], [2.67, 8.04, 2.03], [0.0, 6.69, 2.09], [3.35, 10.04, 4.15], [0.67, 8.7, 4.15], [4.68, 7.37, 4.15], [6.02, 11.37, 4.15], [2.01, 12.71, 4.15], [0.0, 6.69, 6.26], [1.34, 10.71, 6.26], [5.35, 9.36, 6.26], [2.67, 8.03, 6.26], [4.02, 12.04, 6.26], [6.02, 11.37, 8.39], [2.02, 12.71, 8.39], [0.67, 8.7, 8.39], [4.68, 7.36, 8.39], [3.35, 10.04, 8.39], [0.0, 6.69, 10.44], [1.35, 10.72, 10.51], [2.67, 8.04, 10.51], [5.34, 9.36, 10.51], [4.03, 12.04, 10.51], [0.84, 8.96, 12.64], [2.27, 12.55, 12.64], [4.43, 7.53, 12.64], [5.86, 11.12, 12.64], [2.02, 7.39, 14.82], [0.7, 11.36, 14.82], [4.67, 12.68, 14.82], [5.99, 8.71, 14.82], [3.35, 10.04, 14.83], [0.0, 6.69, 16.94], [5.36, 10.71, 16.95], [2.68, 12.05, 16.95], [1.34, 9.37, 16.95], [4.02, 8.03, 16.94], [3.35, 10.04, 19.06], [2.01, 7.37, 19.06], [4.68, 12.71, 19.06], [6.02, 8.7, 19.06], [0.67, 11.38, 19.06], [1.34, 9.37, 21.18], [4.02, 8.03, 21.18], [5.36, 10.71, 21.18], [2.67, 12.05, 21.18], [0.0, 6.69, 21.18], [3.35, 10.04, 23.26], [4.67, 12.69, 23.3], [6.0, 8.71, 23.3], [2.02, 7.39, 23.3], [0.7, 11.36, 23.3], [3.34, 3.34, 12.38]], "top_of_the_easiest_route_A": [[2.42, 1.08, 25.5], [5.61, 2.42, 25.5], [1.08, 4.27, 25.5], [4.27, 5.61, 25.5], [2.42, 7.77, 25.5], [5.61, 9.11, 25.5], [1.08, 10.96, 25.5], [4.27, 12.3, 25.5], [5.81, 4.45, 25.47], [4.45, 0.88, 25.47], [2.24, 5.81, 25.47], [0.88, 2.24, 25.47], [5.81, 11.14, 25.47], [4.45, 7.57, 25.47], [2.24, 12.5, 25.47], [0.88, 8.94, 25.47], [5.99, 4.7, 2.01], [1.96, 6.02, 2.01], [4.68, 0.67, 2.01], [0.65, 1.98, 2.01], [3.31, 3.34, 2.13], [1.28, 4.03, 4.12], [5.32, 2.65, 4.11], [3.99, 5.36, 4.11], [2.61, 1.32, 4.11], [-0.04, -0.01, 4.18], [4.62, 0.65, 6.25], [1.94, 6.01, 6.25], [3.28, 3.33, 6.2], [5.96, 4.68, 6.27], [0.6, 2.0, 6.26], [-0.08, 0.0, 8.3], [5.25, 2.65, 8.36], [1.25, 4.01, 8.37], [2.58, 1.32, 8.37], [3.94, 5.35, 8.37], [3.25, 3.35, 10.47], [0.56, 1.94, 10.46], [4.64, 0.62, 10.48], [1.85, 6.04, 10.48], [5.96, 4.74, 10.39], [4.05, 5.43, 12.45], [1.2, 4.18, 12.55], [5.2, 2.54, 12.48], [2.42, 1.25, 12.48], [5.52, 4.09, 14.89], [4.04, 1.3, 14.91], [2.74, 5.34, 14.95], [1.42, 2.66, 14.94], [0.14, 0.02, 14.98], [3.48, 3.35, 16.98], [2.12, 0.72, 17.0], [6.13, 2.02, 17.05], [0.76, 4.72, 16.95], [4.79, 6.01, 16.98], [1.42, 2.69, 19.08], [5.45, 4.04, 19.06], [0.08, 0.02, 19.1], [2.76, 5.37, 19.07], [4.1, 1.35, 19.07], [4.73, 6.0, 21.21], [0.77, 4.67, 21.21], [6.06, 2.04, 21.2], [2.09, 0.71, 21.21], [3.42, 3.36, 21.22], [0.05, 0.01, 23.18], [1.37, 2.64, 23.29], [2.67, 5.38, 23.29], [4.11, 1.32, 23.3], [5.42, 4.08, 23.3], [5.99, 11.39, 2.01], [1.96, 12.71, 2.02], [4.68, 7.36, 2.02], [0.65, 8.67, 2.01], [3.32, 10.03, 2.13], [1.28, 10.72, 4.11], [5.32, 9.34, 4.12], [3.99, 12.05, 4.12], [2.61, 8.01, 4.11], [-0.04, 6.68, 4.17], [4.61, 7.36, 6.25], [1.95, 12.7, 6.24], [3.28, 10.02, 6.21], [5.95, 11.36, 6.25], [0.6, 8.69, 6.28], [-0.09, 6.65, 8.3], [5.27, 9.35, 8.4], [1.26, 10.72, 8.38], [2.6, 8.02, 8.37], [3.94, 12.02, 8.4], [3.18, 10.01, 10.58], [0.55, 8.64, 10.32], [4.59, 7.35, 10.49], [1.88, 12.69, 10.49], [5.93, 11.38, 10.53], [4.13, 12.21, 12.57], [1.2, 10.93, 12.59], [5.5, 9.12, 12.57], [2.49, 7.9, 12.59], [5.49, 10.82, 14.85], [4.2, 7.96, 14.91], [2.73, 12.1, 14.97], [1.57, 9.42, 14.94], [0.16, 6.81, 14.83], [3.49, 10.06, 17.01], [2.11, 7.41, 16.95], [6.09, 8.74, 16.98], [0.77, 11.37, 16.97], [4.81, 12.74, 16.95], [1.43, 9.38, 19.07], [5.45, 10.73, 19.09], [0.09, 6.7, 19.09], [2.76, 12.07, 19.08], [4.11, 8.04, 19.09], [4.73, 12.7, 21.21], [0.76, 11.37, 21.22], [6.06, 8.73, 21.21], [2.09, 7.4, 21.21], [3.41, 10.05, 21.22], [0.06, 6.7, 23.18], [1.36, 9.33, 23.3], [2.67, 12.07, 23.29], [4.11, 8.01, 23.29], [5.42, 10.78, 23.3], [5.32, 2.67, 2.02], [4.0, 5.34, 2.02], [1.31, 4.02, 2.02], [2.65, 1.34, 2.02], [-0.03, -0.01, 2.08], [3.3, 3.34, 4.12], [0.63, 2.0, 4.13], [4.63, 0.66, 4.13], [5.97, 4.67, 4.14], [1.97, 6.01, 4.13], [-0.06, -0.01, 6.24], [1.27, 4.01, 6.25], [5.29, 2.66, 6.24], [2.61, 1.33, 6.25], [3.95, 5.34, 6.24], [5.94, 4.67, 8.35], [1.92, 6.01, 8.36], [0.58, 2.0, 8.36], [4.6, 0.65, 8.36], [3.25, 3.33, 8.32], [-0.1, -0.02, 10.41], [1.24, 4.01, 10.47], [2.59, 1.32, 10.45], [5.26, 2.66, 10.46], [3.92, 5.34, 10.45], [0.7, 2.12, 12.56], [2.08, 5.93, 12.57], [4.78, -0.64, 14.82], [3.27, 3.36, 12.41], [2.12, 0.73, 14.86], [0.8, 4.7, 14.82], [4.8, 5.97, 14.85], [4.43, 0.76, 12.58], [3.48, 3.34, 14.98], [0.11, 0.02, 16.97], [5.47, 4.01, 16.96], [2.78, 5.37, 16.97], [1.44, 2.71, 16.98], [4.12, 1.35, 16.97], [3.43, 3.36, 19.1], [2.09, 0.69, 19.1], [4.77, 6.03, 19.09], [6.11, 2.02, 19.09], [0.76, 4.7, 19.08], [1.4, 2.69, 21.2], [4.09, 1.35, 21.2], [5.42, 4.03, 21.19], [2.74, 5.37, 21.19], [0.07, 0.01, 21.2], [3.4, 3.35, 23.28], [4.72, 6.0, 23.31], [6.04, 2.03, 23.3], [2.07, 0.71, 23.31], [0.74, 4.68, 23.31], [5.32, 9.36, 2.02], [4.0, 12.03, 2.02], [1.31, 10.71, 2.02], [2.65, 8.03, 2.02], [-0.03, 6.69, 2.08], [3.3, 10.03, 4.13], [0.63, 8.7, 4.14], [4.63, 7.36, 4.14], [5.97, 11.36, 4.14], [1.97, 12.7, 4.13], [-0.07, 6.68, 6.24], [1.28, 10.7, 6.25], [5.28, 9.36, 6.26], [2.61, 8.02, 6.24], [3.95, 12.03, 6.26], [5.94, 11.35, 8.38], [1.93, 12.7, 8.36], [0.58, 8.69, 8.35], [4.6, 7.35, 8.35], [3.26, 10.02, 8.37], [-0.1, 6.67, 10.42], [1.21, 10.68, 10.5], [2.55, 8.02, 10.49], [5.24, 9.35, 10.5], [3.92, 12.0, 10.5], [0.05, 8.91, 13.68], [2.08, 12.64, 12.57], [2.88, 9.91, 12.54], [5.8, 11.11, 12.64], [2.18, 7.44, 14.81], [4.39, 7.45, 12.61], [3.51, 10.08, 15.03], [6.08, 8.74, 14.85], [0.82, 11.39, 14.82], [0.12, 6.72, 16.92], [5.47, 10.74, 16.97], [2.79, 12.08, 17.0], [1.46, 9.39, 16.98], [4.12, 8.03, 16.99], [3.44, 10.06, 19.12], [2.1, 7.38, 19.08], [4.78, 12.73, 19.08], [6.11, 8.72, 19.09], [0.76, 11.39, 19.09], [1.4, 9.38, 21.2], [4.09, 8.04, 21.2], [5.42, 10.72, 21.2], [2.74, 12.06, 21.2], [0.07, 6.7, 21.2], [3.4, 10.05, 23.28], [4.72, 12.7, 23.31], [6.04, 8.72, 23.31], [2.07, 7.4, 23.31], [0.74, 11.37, 23.32], [-0.86, 11.24, 12.54]]}, "run_times": ["search for forms and paths on the learned potential PET-MAD, 2 runs (129 to 233 atoms): 39 to 5,614 s each on 16 vCPUs (AMD EPYC, Intel Xeon).", "force constants on the learned potential PET-MAD, from which DFT's optimiser starts, 14 runs (129 to 233 atoms): 26 to 350 s each on 8 vCPUs (AMD EPYC, Intel Xeon).", "r²SCAN relaxations of forms, paths and saddles in the DFT code, 26 runs (129 to 233 atoms): 9 to 222 s each on one H100.", "search for forms and paths on the learned potential PET-MAD, 33 runs (129 to 233 atoms): 2 to 4,631 s each on 8 vCPUs (AMD EPYC, Intel Xeon).", "r²SCAN single point, with a search for lower electronic states, in the DFT code, 12 runs (129 to 233 atoms): 31 to 79 s each on one H100.", "PBEsol stresses of the perfect crystal, for its lattice, in the DFT code (2 atoms): 5 s on 16 vCPUs (AMD EPYC).", "PBEsol single point, with a search for lower electronic states, in the DFT code, 6 runs (129 to 233 atoms): 20 to 40 s each on one H100.", "RPBE stresses of the perfect crystal, for its lattice, in the DFT code (2 atoms): 5 s on 16 vCPUs (AMD EPYC).", "RPBE single point, with a search for lower electronic states, in the DFT code, 6 runs (129 to 233 atoms): 21 to 40 s each on one H100.", "r²SCAN relaxations of forms, paths and saddles in the DFT code, 22 runs (129 atoms): 219 to 8,029 s each on 8 vCPUs (AMD EPYC 9755, Intel Xeon).", "r²SCAN single point, with a search for lower electronic states, in the DFT code (128 atoms): 276 s on 16 vCPUs (AMD EPYC).", "PBEsol single point, with a search for lower electronic states, in the DFT code (128 atoms): 163 s on 16 vCPUs (AMD EPYC).", "RPBE single point, with a search for lower electronic states, in the DFT code (128 atoms): 169 s on 16 vCPUs (AMD EPYC)."]}